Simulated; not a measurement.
{"formula": "BaCa2MgSi2O8", "space_group": "P-3", "property": "core-level binding energy in X-ray photoemission", "of": {"line": "Ca 2p3/2"}, "method": {"name": "HSE06 without the valence electrons' spin–orbit coupling, with a core electron taken out of one atom in a supercell of 42 atoms, and the valence electrons relaxed (ΔSCF)", "program": "dft", "known_error": "In our tests without moments, this calculation in HSE06 missed 25 measured lines of B to Ti by 0.45 eV on average, mostly on the low side."}, "notes": ["The hole leaves the supercell charged. The DFT code adds 0.82 eV for its periodic images, with the electrons' permittivity of 3.1 to 3.2 that it gives in r²SCAN.", "Counted from the valence band's top, an energy tells as much of that top as of the atom's charge, and a spectrum that is counted from the Fermi level would lie higher.", "The energies are the calculation's own, with no measured line to set their scale. In the supercell, the DFT code's search for a lower state of the electrons was off. Satellites, vibrations and surfaces are left out.", "The remaining notes are on the crystal's structure and ground state.", "The gap in r²SCAN is typically 20 to 30% too narrow, by our tests."], "caution": "The crystal's structure or ground state is in some doubt; see the notes after the results.", "structure": {"cell": {"a": 5.425, "c": 6.8}, "sites": [["Ba", "1a", 0, 0, 0], ["Ca", "2d", "1/3", "2/3", 0.3407], ["Mg", "1b", 0, 0, 0.5], ["Si", "2d", "1/3", "2/3", 0.7727], ["O", "2d", "1/3", "2/3", 0.0085], ["O", "6g", 0.1163, 0.3544, 0.6752]], "relaxed_in": "r²SCAN", "starting_structure": "a measured one from the Crystallography Open Database"}, "values": {"binding_energy_from_the_valence_band_top_eV": 343.14, "counted_from": "the valence band's top"}, "ground_state": {"method": "r²SCAN", "program": "dft", "energy_above_hull_meV_per_atom": 0, "magnetic_order": "none"}, "notes_on_the_results": {"notes": ["The same calculation in plain r²SCAN gives 346.36 eV. Part of that difference is the core's own, and alike in all of the element's crystals.", "The remaining notes are on the crystal's structure and ground state.", "Learned potentials relaxed some other structures of this formula and put them higher, and DFT didn't calculate them, so one may still be lower."]}, "run_times": {"this_property": ["HSE06 single point (14 atoms, 3×3×3 k-mesh): 10 s on 16 vCPUs (AMD EPYC).", "r²SCAN DFPT permittivity and Born charges with their ground state (14 atoms, 72 k-points, further k-points of its own for the field's response): 9 s on 16 vCPUs (AMD EPYC).", "pydefect, image-charge correction: 2 s on 4 vCPUs (AMD EPYC).", "HSE06 ΔSCF core-level binding energy from a ground state and a spin-polarised core-hole run (42 atoms, 9 k-points): 6.3 min on 16 vCPUs (AMD EPYC).", "r²SCAN single point (14 atoms, 3×3×3 k-mesh): 6 s on 4 vCPUs (AMD EPYC).", "r²SCAN ΔSCF core-level binding energy from a ground state and a spin-polarised core-hole run (42 atoms, 9 k-points): 30 s on 16 vCPUs (AMD EPYC).", "Together these used 1.9 vCPU-hours."]}}